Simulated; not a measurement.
{"material": "amorphous Si₆₄Mg₃₆ oxide", "family": "silicate glasses and oxynitrides", "design": {"base": "Si", "second": "Mg", "second_percent": 36, "third": null, "third_percent": 0, "fourth": null, "fourth_percent": 0, "nitrogen": 0}, "nominal_atomic_percent": {"Mg": 13.64, "O": 62.12, "Si": 24.24}, "method": "One cell of this glass, which learned potentials quenched from the melt and DFT then relaxed. One cell's values scatter about the glass's. Springs kept the hot anions from pairing. So fast a quench leaves more disorder than a real glass has, and the composition may really crystallise or unmix. VASP then calculated the cells in r²SCAN+rVV10 at one k-point, without spin. A cell counts as relaxed if no force is over 0.15 eV/Å. A learned potential proposes how the ions follow a strain or a field, and directions in which it slides are pinned. That can leave one cell's modulus a fifth too high. The moduli are Voigt's averages, an upper bound. Neighbours are counted within 1.32 times the cation's usual distance to its three nearest anions, and their means are over the cations. The mean bond length averages each kind of bond's median. The formation energy is from the elements' crystals and molecules, whose runs had their own cutoff and k-meshes, with no correction. The electrons' responses are plain r²SCAN's. The spectrum is of independent electrons on a finer mesh, with the empty bands raised by HSE06's shift. Tauc's line is fitted where α is 30,000 to 200,000 per cm, and no gap is given where it ends well below the cells' lowest transitions. The index is at 633 nm, from ε∞ in a finite field, with that spectrum's dispersion.", "check_against_measurements": {"summary": "Against measurements on dense films and bulk glasses of oxides and oxynitrides, this method's mean error, and its root-mean-square error in a change, were: density 1% low and 5% (45 cases); Young's modulus 18% low and 21% (29 cases); index 1% high and 3% (34 cases); dielectric constant κ 3% low and 37% (76 cases); Tauc gap 13% low and 23% (31 cases, and 1 with no value). Over amorphous materials of all sorts, they were 1% high and 2% for 50 bond lengths, and 1% high and 13% for 53 coordination numbers. No formation energy or thermal conductivity was compared.", "properties": {"density": {"bar": "met", "least_change_taken_as_resolved": "12%"}, "Young's modulus": {"bar": "missed, with an error in a change of 21% (23% among films), against a bar of 11% and 64% for predicting no change", "least_change_taken_as_resolved": "26%"}, "refractive index": {"bar": "missed, with an error in a change of 4.1% among films, against a bar of 3.5% and 19% for predicting no change", "least_change_taken_as_resolved": "7%"}, "dielectric constant κ": {"bar": "missed, with an error in a change of 37% (45% among films), against a bar of 15% and 90% for predicting no change", "least_change_taken_as_resolved": "57%"}, "Tauc gap": {"bar": "missed, with an error in a change of 23%, against a bar of 9% and 39% for predicting no change", "least_change_taken_as_resolved": "26%"}, "mean bond length": {"bar": "missed, with an error in a change of 2.7% among films, against a bar of 2% and 22% for predicting no change", "least_change_taken_as_resolved": "4%"}, "mean coordination number": {"bar": "missed, with an error in a change of 13% (15% among films), against a bar of 10% and 69% for predicting no change", "least_change_taken_as_resolved": "17%"}}}, "atoms_in_the_cell": {"Mg": 13, "O": 61, "Si": 24}, "density_g_per_cm3": 2.666, "youngs_modulus_gpa": 86.864, "mean_coordination": 4.243, "mean_bond_length_angstrom": 1.785, "formation_energy_ev_per_atom": -2.971, "static_dielectric_constant": 5.937, "refractive_index": 1.565, "tauc_gap_ev": 6.316, "bulk_modulus_gpa": 55.135, "shear_modulus_gpa": 35.099, "electronic_dielectric_constant": 2.417, "hse06_gap_between_levels_at_gamma_ev": 5.696, "failures": [], "structure_from_the_learned_potential": {"cubic_cell_side_angstrom": 10.715, "positions_angstrom": {"Mg": [[1.756, 2.943, 5.015], [1.852, 0.314, 8.553], [3.876, 2.921, 10.279], [5.088, 0.586, 3.044], [6.666, 2.166, 8.631], [5.113, 5.34, 1.847], [4.555, 8.474, 1.548], [0.636, 9.236, 6.617], [1.202, 8.295, 10.617], [5.832, 10.456, 0.192], [1.071, 6.708, 8.107], [6.409, 3.753, 3.981], [9.423, 8.16, 4.722]], "O": [[3.191, 4.371, 8.494], [10.29, 6.012, 4.897], [10.411, 3.36, 4.465], [2.158, 5.057, 4.926], [6.102, 1.213, 1.534], [1.61, 10.576, 2.309], [9.651, 2.866, 7.46], [6.727, 6.166, 9.94], [5.847, 2.838, 10.239], [4.57, 0.485, 6.252], [8.385, 10.308, 1.147], [3.941, 4.827, 0.168], [1.489, 7.237, 3.656], [0.096, 0.386, 7.483], [3.041, 5.584, 2.469], [10.536, 8.723, 1.316], [8.202, 0.994, 7.921], [6.904, 9.858, 6.661], [1.943, 10.154, 10.323], [1.439, 3.019, 7.035], [0.16, 5.11, 8.027], [9.46, 8.42, 6.636], [8.933, 6.839, 8.803], [4.015, 10.513, 1.266], [2.86, 3.084, 3.453], [10.493, 1.14, 0.555], [9.195, 5.256, 0.117], [6.849, 7.843, 4.984], [9.448, 5.035, 2.667], [2.92, 10.196, 4.5], [2.691, 7.914, 1.36], [9.194, 1.186, 5.496], [5.555, 1.983, 4.376], [2.446, 9.876, 7.091], [5.508, 8.508, 10.414], [0.355, 3.635, 1.186], [1.409, 7.307, 6.295], [2.025, 6.503, 9.74], [2.296, 1.829, 0.602], [7.995, 4.467, 4.759], [3.655, 2.881, 6.138], [0.691, 6.185, 1.354], [9.288, 1.41, 2.888], [5.874, 7.077, 2.406], [4.572, 8.65, 5.976], [6.215, 0.224, 9.096], [3.234, 1.829, 8.651], [8.198, 2.26, 0.605], [5.766, 9.469, 3.031], [0.869, 1.213, 4.372], [8.305, 8.39, 3.006], [0.249, 8.433, 8.711], [6.072, 2.634, 6.941], [8.378, 9.346, 8.889], [6.315, 7.719, 7.79], [6.411, 3.848, 1.952], [4.397, 6.604, 8.9], [8.247, 7.71, 0.533], [4.846, 4.874, 3.982], [0.291, 9.458, 4.566], [0.688, 2.813, 9.444]], "Si": [[8.294, 6.463, 10.23], [9.057, 1.074, 1.303], [3.598, 9.953, 6.0], [9.559, 1.294, 7.089], [3.312, 4.568, 3.744], [10.03, 1.765, 4.26], [6.609, 2.619, 0.946], [7.347, 10.336, 8.146], [5.749, 7.343, 9.303], [5.079, 1.987, 5.913], [6.136, 8.457, 6.347], [0.236, 3.582, 8.056], [9.439, 4.722, 4.255], [1.965, 6.765, 2.182], [0.761, 2.39, 0.276], [8.989, 8.784, 1.473], [2.466, 0.141, 0.953], [2.986, 3.03, 7.617], [1.211, 6.403, 5.017], [3.348, 5.622, 9.611], [6.628, 8.147, 3.349], [9.41, 8.27, 8.234], [10.274, 5.039, 1.303], [1.402, 10.401, 3.896]]}}, "structure_relaxed_by_dft": {"cubic_cell_side_angstrom": 10.699, "positions_angstrom": {"Mg": [[1.758, 2.934, 5.013], [1.861, 0.297, 8.536], [3.873, 2.901, 10.274], [5.099, 0.591, 3.03], [6.662, 2.173, 8.612], [5.116, 5.326, 1.848], [4.545, 8.464, 1.561], [0.625, 9.232, 6.602], [1.2, 8.289, 10.588], [5.787, 10.45, 0.182], [1.1, 6.721, 8.078], [6.412, 3.752, 3.986], [9.396, 8.153, 4.723]], "O": [[3.197, 4.38, 8.454], [10.279, 6.018, 4.892], [10.404, 3.364, 4.459], [2.153, 5.047, 4.918], [6.096, 1.211, 1.516], [1.588, 10.566, 2.299], [9.63, 2.869, 7.49], [6.704, 6.149, 9.939], [5.844, 2.844, 10.218], [4.561, 0.472, 6.223], [8.39, 10.288, 1.147], [3.934, 4.808, 0.166], [1.496, 7.234, 3.645], [0.102, 0.391, 7.481], [3.045, 5.579, 2.463], [10.539, 8.695, 1.311], [8.19, 0.989, 7.915], [6.891, 9.839, 6.653], [1.952, 10.137, 10.302], [1.434, 3.0, 7.028], [0.17, 5.141, 7.898], [9.445, 8.411, 6.631], [8.918, 6.817, 8.795], [4.004, 10.502, 1.281], [2.843, 3.075, 3.435], [10.479, 1.136, 0.502], [9.173, 5.225, 0.122], [6.857, 7.826, 4.977], [9.393, 5.038, 2.686], [2.905, 10.148, 4.486], [2.686, 7.9, 1.338], [9.183, 1.202, 5.494], [5.557, 1.981, 4.356], [2.44, 9.853, 7.078], [5.497, 8.502, 10.414], [0.321, 3.6, 1.251], [1.429, 7.321, 6.275], [1.995, 6.47, 9.736], [2.288, 1.831, 0.6], [7.985, 4.455, 4.804], [3.642, 2.861, 6.116], [0.679, 6.151, 1.367], [9.301, 1.406, 2.871], [5.869, 7.061, 2.405], [4.568, 8.616, 5.957], [6.191, 0.23, 9.08], [3.228, 1.826, 8.647], [8.198, 2.262, 0.596], [5.772, 9.46, 3.028], [0.876, 1.209, 4.374], [8.303, 8.372, 2.998], [0.253, 8.424, 8.701], [6.056, 2.631, 6.924], [8.358, 9.325, 8.887], [6.305, 7.699, 7.787], [6.418, 3.842, 1.956], [4.368, 6.617, 8.905], [8.241, 7.689, 0.535], [4.844, 4.857, 3.976], [0.267, 9.445, 4.554], [0.705, 2.923, 9.46]], "Si": [[8.276, 6.438, 10.22], [9.058, 1.07, 1.284], [3.592, 9.92, 5.983], [9.547, 1.302, 7.091], [3.306, 4.558, 3.736], [10.024, 1.767, 4.252], [6.611, 2.62, 0.938], [7.329, 10.318, 8.142], [5.735, 7.334, 9.3], [5.071, 1.976, 5.893], [6.133, 8.432, 6.342], [0.241, 3.613, 8.033], [9.422, 4.723, 4.276], [1.959, 6.752, 2.169], [0.755, 2.406, 0.282], [8.989, 8.765, 1.468], [2.456, 0.145, 0.954], [2.986, 3.023, 7.602], [1.215, 6.401, 5.007], [3.333, 5.606, 9.598], [6.631, 8.133, 3.342], [9.394, 8.252, 8.23], [10.236, 5.016, 1.328], [1.39, 10.379, 3.886]]}}, "run_times": ["melt and quench on the learned potential PET-MAD-S 1.6 (with VASP's single points, to correct its pressure), 6 runs (98 to 100 atoms): 4,746 to 7,143 s each on 4 vCPUs (AMD EPYC).", "r²SCAN+rVV10 relaxation in VASP, 6 runs (98 to 100 atoms): 171 to 819 s each on 16 vCPUs (AMD EPYC, Intel Xeon).", "r²SCAN response to a field in VASP, 4 runs (98 to 100 atoms): 760 to 1,241 s each on 16 vCPUs (AMD EPYC).", "r²SCAN response to a field in VASP (again, by damped steps, as the Born charges had missed their sum rule) (100 atoms): 1,289 s on 16 vCPUs (AMD EPYC).", "r²SCAN+rVV10 force constants in VASP, 4 runs (98 to 100 atoms): 394 to 648 s each on 16 vCPUs (AMD EPYC, Intel Xeon).", "r²SCAN+rVV10 elastic constants in VASP, 6 runs (98 to 100 atoms): 573 to 1,010 s each on 16 vCPUs (AMD EPYC, Intel Xeon).", "HSE06 levels in VASP, 4 runs (98 to 100 atoms): 91 to 187 s each on 16 vCPUs (AMD EPYC, Intel Xeon).", "r²SCAN optical spectrum in VASP, 4 runs (98 to 100 atoms): 299 to 657 s each on 16 vCPUs (AMD EPYC, Intel Xeon)."]}